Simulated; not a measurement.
{"formula": "Ti5As2S", "space_group": "Pbam", "property": "optical response and colour of a metal", "method": {"name": "r²SCAN", "program": "dft", "known_error": "In our tests on 21 metals, its reflectance near 633 nm missed the measured one by 4 percentage points in the median, but by 19 to 28 in copper, TiN and AuAl₂, and in an earlier test by 38 in VN."}, "notes": ["The spectrum is that of independent particles, without local fields or spin–orbit coupling. The free electrons' damping isn't calculated, but taken as 0.1 eV. The transitions between bands are smeared by 0.1 eV, and their lifetimes, which would smooth peaks and dips, are left out.", "A reflectance is a flat surface's at normal incidence, and the colour is that of its mirror reflection in daylight. They and ε are means over polarisations. The film is free-standing and has that mean ε, and the sunlight is AM1.5G. The sphere is far smaller than the wavelength, and a value for a range is a mean over photon energy.", "The lowest plasmon is taken as the first energy at which ε₁ rises through zero with an ε₂ under 2, or under 5 if that zero is sharp. The strongest peak of energy loss can lie far higher. Over 8 eV ε₁ often grazes zero, so the plasmon can be many eV wide, and another zero could have counted. Its energy hasn't been tested against measurement."], "structure": {"cell": {"a": 6.884, "b": 10.111, "c": 3.584}, "sites": [["Ti", "2a", 0, 0, 0], ["Ti", "4g", 0.1526, 0.2968, 0], ["Ti", "4h", 0.2053, 0.5738, 0.5], ["As", "4h", 0.0743, 0.8235, 0.5], ["S", "2c", 0, 0.5, 0]], "relaxed_in": "r²SCAN", "starting_structure": "a calculated one from the Alexandria database"}, "values": {"unscreened_plasma_energy_of_free_electrons_eV": 2.42, "least_unscreened_plasma_energy_over_polarisations_eV": 2.22, "polarisation_of_plasmon_and_onset": "along a", "lowest_plasmon_eV": 20.14, "interband_onset_eV": null, "reflectance_percent": {"450 nm": 50, "550 nm": 56, "633 nm": 54, "650 nm": 55}, "permittivity_at_633_nm": {"ε1": -0.34, "ε2": 21}, "interband_ε2": {"0.5 eV": 87, "0.75 eV": 52, "1 eV": 36, "1.25 eV": 31, "1.5 eV": 32, "2 eV": 20, "3 eV": 11, "5 eV": 8.5}, "plasmonic_quality_−ε1/ε2_at_633_nm": 0.02, "colour_CIELAB": {"L*": 79, "a*": -3, "b*": 4, "C*": 5}, "sunlight_absorbed_by_an_opaque_piece_percent": 42, "daylight_through_a_10_nm_film_percent": 22, "width_of_hyperbolic_range_eV": 0.0, "absorption_of_a_small_sphere_in_water_um2_per_um3": {"400 to 700 nm": 17, "700 to 1350 nm": 4.6}, "mean_interband_ε2_from_800_to_2500_nm": 44}, "ground_state": {"method": "r²SCAN", "program": "dft", "energy_above_hull_meV_per_atom": 37, "magnetic_order": "none"}, "notes_on_the_results": {"notes": ["The free electrons' plasma energy is 2.42 eV (2.6 along a, 2.2 along b and 2.4 along c). The plasmon is given for light polarised along a, where the crystal conducts best. That polarisation's ε₁ first rises through zero at 0.22 eV, but with an ε₂ of 147 that is too damped to count as a plasmon. The lowest zero that is sharp, or has little loss, is the plasmon at 20.14 eV.", "For light polarised along a, the ε₂ of the transitions between bands is already over 1 at 0.3 eV, the lowest energy that is looked at, so no onset is given. A clear window, in which it stays under 1 just above the plasmon, is looked for only where the plasmon lies under 5 eV.", "At 633 nm, by axis, ε is −1.3 + 23i along a, −0.72 + 22i along b and 1.0 + 17i along c. Depending on the polarisation, it reflects 57% along a, 56% along b and 50% along c, a contrast of 6 points by the unrounded values.", "The absorption of a small sphere of it in water has no strong, clear peak between 0.5 and 5 eV, but rises to 54 μm² per μm³ by 5 eV. The sphere's plasmon needs ε₁ near −3.5 and a small ε₂.", "From 2.47 eV to 3.46 eV, ε₁ is negative for one polarisation and positive for another, and that is the widest of several such stretches. But to count as hyperbolic it has to be larger in size than ε₂ in both, and no such range is 0.05 eV wide. Within that stretch it comes nearest at 3.27 eV, where ε is −0.83 + 10i along a, −1.6 + 8.9i along b and 1.8 + 10i along c."]}, "run_times": {"this_property": ["r²SCAN single point with independent-particle optics (16 atoms, 270 k-points, 135-point k-mesh for the optics, 224 bands, k·p interpolation between the k-points): 59 s on 16 vCPUs (AMD EPYC)."]}}